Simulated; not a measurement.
{"formula": "MnTiS4", "space_group": "P2/m", "property": "band gap and magnetic moments under pressure", "method": {"name": "r²SCAN+rVV10, from cells of slightly less and more volume with the shape and atoms relaxed, at 0 K", "program": "dft", "known_error": "In our tests of r²SCAN on nine mostly stiff crystals without moments, the gap's dE/d ln V was on average 1.0 eV from the measured one and its dE/dP 7 meV per GPa, though a soft crystal's error per GPa can be many times that, and those tests say nothing of a magnet's slopes."}, "notes": ["Its molecules, chains or layers are only weakly bound to one another, so the modulus, and any slope per GPa, is rough.", "The remaining notes are on the crystal's structure and ground state.", "r²SCAN+rVV10 can choose the wrong magnetic order, or give one to a crystal that really has none."], "caution": "The crystal's structure or ground state is in some doubt; see the notes after the results.", "values": {"gap_slope_with_pressure_meV_per_GPa": -87.5, "gap_slope_with_log_volume_eV": 2.63, "least_direct_gap_slope_with_log_volume_eV": 2.73, "log_moment_slope_with_log_volume": 0.22, "hydrostatic_bulk_modulus_GPa": 30.1}, "structure": {"cell": {"a": 5.794, "b": 3.376, "c": 6.183, "beta": 107.85}, "sites": [["Mn", "1a", 0, 0, 0], ["Ti", "1e", 0.5, 0.5, 0], ["S", "2m", 0.2486, 0, 0.7627], ["S", "2n", 0.2314, 0.5, 0.2312]], "relaxed_in": "r²SCAN+rVV10", "starting_structure": "a calculated one from the Alexandria database"}, "ground_state": {"method": "r²SCAN+rVV10", "program": "dft", "energy_above_hull_meV_per_atom": 32, "band_gap_eV": 0.17, "magnetic_order": "antiferromagnetic"}, "notes_on_the_results": {"notes": ["With 1% less and more volume (steps of 0.01 in ln V), and the shape and atoms relaxed, in the same magnetic order, the pressure changes by +0.32 and −0.29 GPa, which is a bulk modulus of 30.1 GPa. Each 1% of volume changes a by 0.15%, b by 0.13% and c by 0.68%, and the angles too.", "The r²SCAN+rVV10 gap changes by −28 meV when squeezed and by +25 meV when stretched, so dE/d ln V is 2.63 eV and dE/dP is −87.5 meV per GPa.", "The least direct gap changes by −28 meV when squeezed and by +27 meV when stretched, so its dE/d ln V is 2.73 eV and its dE/dP is −90.6 meV per GPa.", "The integral of the spin density's size, which is 0.62 μB per atom, changes by −0.22% when squeezed and by +0.22% when stretched, so d ln m/d ln V is 0.22.", "The remaining notes are on the crystal's structure and ground state.", "Calculated moments can open a gap as narrow as this crystal's in one that is really a metal, as r²SCAN's do in TaSe₂, though a real gap may also be wider."]}, "run_times": {"this_property": ["r²SCAN+rVV10 relaxation in a fixed cell, 9 runs (12 atoms, 168 k-points, spin-polarised): from 13 s (1 step) to 26 s (4 steps) on 16 vCPUs (AMD EPYC), summing to 2.8 min.", "r²SCAN+rVV10 single point with band energies, 3 runs (12 atoms, 168 k-points, spin-polarised): from 20 s (bands at 184 k-points) to 21 s (bands at 183 k-points) on 16 vCPUs (AMD EPYC), summing to 62 s.", "Together these used 62 vCPU-minutes."]}}